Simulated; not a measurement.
{"formula": "Nb2Mo4Al3C3", "space_group": "C2/c", "property": "orbital make-up of the electronic states", "method": {"name": "r²SCAN, with Löwdin's projections of the states", "program": "our DFT code", "known_error": "In our tests on 61 crystals, our DFT code and VASP agreed within 0.05 eV on a centre and 1 point on a share nine times in ten, but another choice of orbitals often changes a share by 10 to 60% of itself, and typically moves a centre by 0.1 eV, or by 0.3 for an early metal's d and 0.7 for a metal's p."}, "notes": ["Our DFT code projects the states on free atoms' orbitals, made orthogonal by Löwdin's method, and our own script averages over energy, so counts and shares are approximate.", "A shell's centre is the mean energy of the middle 80% of its filled states, over all its element's atoms, and its marks are the means around their 10% and 90% points. Its count includes its share of the bonds, so a formally empty shell has one too.", "Energies are from the Fermi level, and states are counted down to −17 eV. A shell may have gaps between its marks, so its centre is a mean and needn't be a level. Weight in a distant band can pull a mark far out, and the centre too.", "Densities of states are of both spins, and are converged to about 5%, except beside narrow peaks and in dips. Those at the Fermi level are averaged over about 0.1 eV, so beside a steep edge they take in its tail.", "The rest of the states lies in shells that aren't named, such as most elements' outer s, or in no orbital, as between the atoms. Most metals' empty p shells aren't projected on, so their neighbours' counts and shares take in part of that weight."], "values": {"filled_shells": {"Nb 4d": {"electrons_per_atom": 4.1, "centre_eV": -3.34, "lower_mark_eV": -7.9, "upper_mark_eV": -0.7}, "Mo 4d": {"electrons_per_atom": 5.2, "centre_eV": -3.42, "lower_mark_eV": -7.5, "upper_mark_eV": -0.6}, "Al 3p": {"electrons_per_atom": 2.1, "centre_eV": -3.5, "lower_mark_eV": -7.2, "upper_mark_eV": -1.5}, "C 2p": {"electrons_per_atom": 3.1, "centre_eV": -5.39, "lower_mark_eV": -6.8, "upper_mark_eV": -3.4}}, "states_at_the_fermi_level_per_eV_per_atom": 0.63, "mean_states_per_eV_per_atom_in_ranges_from_the_fermi_level": {"−1.5 to 0 eV": 0.41, "−0.3 to 0 eV": 0.52, "0 to 0.3 eV": 0.63, "0 to 1.5 eV": 0.55}, "shares_at_the_fermi_level_percent": {"Mo 4d": 65, "Nb 4d": 22, "Al 3p": 5, "C 2p": 4, "the rest": 4}, "states_at_the_fermi_level_per_eV_per_atom_of_its_element": {"Nb 4d": 0.85, "Mo 4d": 1.24, "Al 3p": 0.14, "C 2p": 0.089}}, "structure": {"cell": {"a": 9.163, "b": 5.292, "c": 13.831, "beta": 102.76}, "sites": [["Nb", "8f", 0.0512, 0.0836, 0.9026], ["Mo", "8f", 0.1114, 0.417, 0.0851], ["Mo", "8f", 0.2218, 0.4161, 0.4149], ["Al", "4e", 0, 0.5346, 0.25], ["Al", "8f", 0.1906, 0.107, 0.2494], ["C", "4c", 0.25, 0.25, 0], ["C", "8f", 0.0816, 0.2447, 0.4999]], "relaxed_in": "r²SCAN", "starting_structure": "a calculated one from the Open Quantum Materials Database"}, "ground_state": {"method": "r²SCAN", "program": "our DFT code", "energy_above_hull_meV_per_atom": 71, "magnetic_order": "none"}, "notes_on_the_results": {"notes": ["Within 1.5 eV of the Fermi level the density of states, per eV and atom and averaged over about 0.1 eV, is highest (0.84) at the upper end of that range. Within 1.5 eV of the Fermi level it is lowest (0.30) at −1.40 eV."]}, "run_times": {"this_property": ["Our DFT code, r²SCAN single point with density of states (24 atoms, 8×8×8 k-mesh, 15×15×15 k-mesh for the density of states): 4.4 min on 16 vCPUs (AMD EPYC)."]}}